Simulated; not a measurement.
{"material": "amorphous Y₀.₇La₀.₃O₀.₉₁N₀.₃₉ on GaN", "family": "amorphous insulators on GaN and silicon carbide", "design": {"channel": "GaN", "host": "Y", "guest": "La", "share": 0.3, "nitrogen": 0.3}, "what": "one periodic stack of partly crystallised Y₀.₇La₀.₃O₀.₉₁N₀.₃₉ and GaN(0001), with two interfaces", "formula": "Ga120La13Y30H18N139O45", "method": "Quenched from the melt with the learned potential PET-MAD, and partly relaxed in r²SCAN with the channel's inner planes held. The barriers use this stack's line-up, HSE06 edges for the channel, and dielectric-dependent PBE0 edges for the vibrating glass. The channel is two mirrored halves, whose backs are capped with hydrogen and face each other across a gap.", "check_against_measurements": {"summary": "Barriers for holes were compared with 18 photoemission values from three groups, mostly of simple oxides on GaN. A change of insulator within one group's values was 0.63 eV off, against 1.03 eV for predicting no change, but among the metal oxides alone it was hardly better than predicting no change. Barriers for electrons failed the same check (1.6 eV off, no better than no change), and oxynitrides, the interface's own dipole and the other properties are unchecked.", "properties": {"barrier for holes": {"bar": "missed, with an error in a change of 0.63 eV, where 0.5 was allowed and predicting no change gives 1.03", "least_change_taken_as_resolved": "0.65 eV"}}, "failed": {"barrier for electrons": "an error in a change of 1.63 eV, against a bar of 0.50 and 1.60 for predicting no change"}}, "known_limit": "Against 12 measured cases on GaN and SiC, ten of this method's conduction edges were within about 0.8 eV, as often high as low. MgO's was about 3 eV too low, and that of an oxide of Al and Ti 1.5 eV too high. So a change in the barrier for electrons between insulators was no better than predicting none.", "caveats": ["By our own rule, a cell is partly crystallised if its cations' strongest Bragg peak is over half a perfect crystal's. Glassy ones have 0.15 to 0.4 of it, and some lie between.", "The hybrid's gaps of these glasses can miss those of real films by about 2 eV either way. Silica's is 9.9 eV against a measured 8.9 (Afanas'ev and Stesmans, 2000), and MgO's barriers on GaN are 2.3 eV for holes and 0.1 for electrons, against a measured 1.2 and 2.8 (Supardan and colleagues, 2019)."], "quench_ps": 13.8, "partly_crystallised": true, "strongest_bragg_peak_of_the_cations": 0.646, "barriers_ev": {"electrons": 1.097, "holes": -0.888}, "r2scan_gap_at_one_k_point_ev": 0.722, "largest_force_left_ev_angstrom": 0.111, "structure_from_learned_potential": {"lattice_angstrom": [[9.567, 5.524, 0.0], [-9.567, 5.524, 0.0], [0.0, 0.0, 48.42]], "sites_fractional": [["Ga", 0.0043, 0.5071, 0.5665], ["Ga", 0.1685, 0.8241, 0.58], ["Ga", 0.0278, 0.0142, 0.5812], ["Ga", 0.1716, 0.3461, 0.581], ["Ga", 0.3448, 0.6703, 0.5803], ["Ga", 0.3119, 0.1543, 0.5809], ["Ga", 0.4995, 0.4931, 0.5821], ["Ga", 0.6708, 0.8354, 0.573], ["Ga", 0.5022, 0.0113, 0.581], ["Ga", 0.6772, 0.3392, 0.5814], ["Ga", 0.8356, 0.6741, 0.579], ["Ga", 0.8379, 0.1654, 0.5811], ["N", 0.1798, 0.667, 0.5633], ["N", 0.3311, 0.9979, 0.5667], ["N", 0.1696, 0.1839, 0.5641], ["N", 0.3414, 0.5041, 0.5667], ["N", 0.5066, 0.8443, 0.5666], ["N", 0.4987, 0.3242, 0.5691], ["N", 0.6626, 0.6632, 0.5662], ["N", 0.8454, 0.0008, 0.5681], ["N", 0.6734, 0.1705, 0.5674], ["N", 0.8347, 0.5077, 0.5647], ["N", 0.0062, 0.8377, 0.5665], ["N", 0.9993, 0.3343, 0.5659], ["Ga", 0.172, 0.6709, 0.5236], ["Ga", 0.3333, 0.0004, 0.5263], ["Ga", 0.1675, 0.1688, 0.5251], ["Ga", 0.3342, 0.5, 0.5265], ["Ga", 0.4991, 0.8349, 0.5255], ["Ga", 0.4987, 0.3312, 0.5273], ["Ga", 0.6651, 0.6641, 0.5253], ["Ga", 0.8372, 0.0017, 0.5259], ["Ga", 0.6672, 0.1671, 0.5266], ["Ga", 0.8293, 0.5003, 0.5242], ["Ga", 0.0012, 0.8345, 0.5262], ["Ga", 0.0006, 0.3294, 0.5249], ["N", 0.0, 0.5, 0.5126], ["N", 0.1667, 0.8333, 0.5126], ["N", 0.0, 0.0, 0.5126], ["N", 0.1667, 0.3333, 0.5126], ["N", 0.3333, 0.6667, 0.5126], ["N", 0.3333, 0.1667, 0.5126], ["N", 0.5, 0.5, 0.5126], ["N", 0.6667, 0.8333, 0.5126], ["N", 0.5, 0.0, 0.5126], ["N", 0.6667, 0.3333, 0.5126], ["N", 0.8333, 0.6667, 0.5126], ["N", 0.8333, 0.1667, 0.5126], ["Ga", 0.0, 0.5, 0.4722], ["Ga", 0.1667, 0.8333, 0.4722], ["Ga", 0.0, 0.0, 0.4722], ["Ga", 0.1667, 0.3333, 0.4722], ["Ga", 0.3333, 0.6667, 0.4722], ["Ga", 0.3333, 0.1667, 0.4722], ["Ga", 0.5, 0.5, 0.4722], ["Ga", 0.6667, 0.8333, 0.4722], ["Ga", 0.5, 0.0, 0.4722], ["Ga", 0.6667, 0.3333, 0.4722], ["Ga", 0.8333, 0.6667, 0.4722], ["Ga", 0.8333, 0.1667, 0.4722], ["N", 0.1667, 0.6667, 0.459], ["N", 0.3333, 1.0, 0.459], ["N", 0.1667, 0.1667, 0.459], ["N", 0.3333, 0.5, 0.459], ["N", 0.5, 0.8333, 0.459], ["N", 0.5, 0.3333, 0.459], ["N", 0.6667, 0.6667, 0.459], ["N", 0.8333, 1.0, 0.459], ["N", 0.6667, 0.1667, 0.459], ["N", 0.8333, 0.5, 0.459], ["N", 0.0, 0.8333, 0.459], ["N", 1.0, 0.3333, 0.459], ["Ga", 0.1667, 0.6667, 0.4186], ["Ga", 0.3333, 1.0, 0.4186], ["Ga", 0.1667, 0.1667, 0.4186], ["Ga", 0.3333, 0.5, 0.4186], ["Ga", 0.5, 0.8333, 0.4186], ["Ga", 0.5, 0.3333, 0.4186], ["Ga", 0.6667, 0.6667, 0.4186], ["Ga", 0.8333, 1.0, 0.4186], ["Ga", 0.6667, 0.1667, 0.4186], ["Ga", 0.8333, 0.5, 0.4186], ["Ga", 0.0, 0.8333, 0.4186], ["Ga", 1.0, 0.3333, 0.4186], ["N", 0.0, 0.5, 0.4053], ["N", 0.1667, 0.8333, 0.4053], ["N", 0.0, 0.0, 0.4053], ["N", 0.1667, 0.3333, 0.4053], ["N", 0.3333, 0.6667, 0.4053], ["N", 0.3333, 0.1667, 0.4053], ["N", 0.5, 0.5, 0.4053], ["N", 0.6667, 0.8333, 0.4053], ["N", 0.5, 0.0, 0.4053], ["N", 0.6667, 0.3333, 0.4053], ["N", 0.8333, 0.6667, 0.4053], ["N", 0.8333, 0.1667, 0.4053], ["Ga", 0.0, 0.5, 0.3649], ["Ga", 0.1667, 0.8333, 0.3649], ["Ga", 0.0, 0.0, 0.3649], ["Ga", 0.1667, 0.3333, 0.3649], ["Ga", 0.3333, 0.6667, 0.3649], ["Ga", 0.3333, 0.1667, 0.3649], ["Ga", 0.5, 0.5, 0.3649], ["Ga", 0.6667, 0.8333, 0.3649], ["Ga", 0.5, 0.0, 0.3649], ["Ga", 0.6667, 0.3333, 0.3649], ["Ga", 0.8333, 0.6667, 0.3649], ["Ga", 0.8333, 0.1667, 0.3649], ["N", 0.1667, 0.6667, 0.3517], ["N", 0.3333, 1.0, 0.3517], ["N", 0.1667, 0.1667, 0.3517], ["N", 0.3333, 0.5, 0.3517], ["N", 0.5, 0.8333, 0.3517], ["N", 0.5, 0.3333, 0.3517], ["N", 0.6667, 0.6667, 0.3517], ["N", 0.8333, 1.0, 0.3517], ["N", 0.6667, 0.1667, 0.3517], ["N", 0.8333, 0.5, 0.3517], ["N", 0.0, 0.8333, 0.3517], ["N", 1.0, 0.3333, 0.3517], ["H", 0.3333, 1.0, 0.3306], ["H", 0.1667, 0.1667, 0.3306], ["H", 0.3333, 0.5, 0.3306], ["H", 0.5, 0.8333, 0.3306], ["H", 0.6667, 0.6667, 0.3306], ["H", 0.6667, 0.1667, 0.3306], ["H", 0.8333, 0.5, 0.3306], ["H", 0.0, 0.8333, 0.3306], ["H", 1.0, 0.3333, 0.3306], ["Ga", 0.0056, 0.5022, 0.9956], ["Ga", 0.1589, 0.8313, 0.9988], ["Ga", 0.9961, 0.998, 0.0066], ["Ga", 0.159, 0.3269, 0.9977], ["Ga", 0.3392, 0.6578, 0.0023], ["Ga", 0.3393, 0.171, 0.0009], ["Ga", 0.4899, 0.5109, 0.9974], ["Ga", 0.67, 0.8403, 0.9973], ["Ga", 0.4869, 0.9924, 0.9984], ["Ga", 0.6729, 0.3752, 0.9956], ["Ga", 0.8148, 0.6552, 0.0002], ["Ga", 0.8262, 0.1691, 0.0061], ["N", 0.1718, 0.6691, 0.0113], ["N", 0.3264, 0.9977, 0.0132], ["N", 0.1658, 0.1645, 0.0128], ["N", 0.3186, 0.4871, 0.0152], ["N", 0.5003, 0.8337, 0.0127], ["N", 0.5001, 0.3453, 0.0124], ["N", 0.6582, 0.6714, 0.0137], ["N", 0.8328, 0.0051, 0.0147], ["N", 0.6575, 0.1726, 0.0082], ["N", 0.8452, 0.5043, 0.0141], ["N", 0.9882, 0.8261, 0.0128], ["N", 0.9974, 0.333, 0.0124], ["Ga", 0.1669, 0.6663, 0.0528], ["Ga", 0.3321, 0.9992, 0.0535], ["Ga", 0.1684, 0.1687, 0.0541], ["Ga", 0.3325, 0.4982, 0.0545], ["Ga", 0.5006, 0.8332, 0.0533], ["Ga", 0.5014, 0.3365, 0.053], ["Ga", 0.665, 0.6669, 0.0534], ["Ga", 0.8315, 0.9988, 0.0553], ["Ga", 0.6632, 0.1681, 0.053], ["Ga", 0.8351, 0.4997, 0.0535], ["Ga", 0.9983, 0.8301, 0.0541], ["Ga", 0.0023, 0.3361, 0.0536], ["N", 0.0, 0.5, 0.0669], ["N", 0.1667, 0.8333, 0.0669], ["N", 0.0, 0.0, 0.0669], ["N", 0.1667, 0.3333, 0.0669], ["N", 0.3333, 0.6667, 0.0669], ["N", 0.3333, 0.1667, 0.0669], ["N", 0.5, 0.5, 0.0669], ["N", 0.6667, 0.8333, 0.0669], ["N", 0.5, 0.0, 0.0669], ["N", 0.6667, 0.3333, 0.0669], ["N", 0.8333, 0.6667, 0.0669], ["N", 0.8333, 0.1667, 0.0669], ["Ga", 0.0, 0.5, 0.1073], ["Ga", 0.1667, 0.8333, 0.1073], ["Ga", 0.0, 0.0, 0.1073], ["Ga", 0.1667, 0.3333, 0.1073], ["Ga", 0.3333, 0.6667, 0.1073], ["Ga", 0.3333, 0.1667, 0.1073], ["Ga", 0.5, 0.5, 0.1073], ["Ga", 0.6667, 0.8333, 0.1073], ["Ga", 0.5, 0.0, 0.1073], ["Ga", 0.6667, 0.3333, 0.1073], ["Ga", 0.8333, 0.6667, 0.1073], ["Ga", 0.8333, 0.1667, 0.1073], ["N", 0.1667, 0.6667, 0.1205], ["N", 0.3333, 1.0, 0.1205], ["N", 0.1667, 0.1667, 0.1205], ["N", 0.3333, 0.5, 0.1205], ["N", 0.5, 0.8333, 0.1205], ["N", 0.5, 0.3333, 0.1205], ["N", 0.6667, 0.6667, 0.1205], ["N", 0.8333, 1.0, 0.1205], ["N", 0.6667, 0.1667, 0.1205], ["N", 0.8333, 0.5, 0.1205], ["N", 0.0, 0.8333, 0.1205], ["N", 1.0, 0.3333, 0.1205], ["Ga", 0.1667, 0.6667, 0.1609], ["Ga", 0.3333, 1.0, 0.1609], ["Ga", 0.1667, 0.1667, 0.1609], ["Ga", 0.3333, 0.5, 0.1609], ["Ga", 0.5, 0.8333, 0.1609], ["Ga", 0.5, 0.3333, 0.1609], ["Ga", 0.6667, 0.6667, 0.1609], ["Ga", 0.8333, 1.0, 0.1609], ["Ga", 0.6667, 0.1667, 0.1609], ["Ga", 0.8333, 0.5, 0.1609], ["Ga", 0.0, 0.8333, 0.1609], ["Ga", 1.0, 0.3333, 0.1609], ["N", 0.0, 0.5, 0.1741], ["N", 0.1667, 0.8333, 0.1741], ["N", 0.0, 0.0, 0.1741], ["N", 0.1667, 0.3333, 0.1741], ["N", 0.3333, 0.6667, 0.1741], ["N", 0.3333, 0.1667, 0.1741], ["N", 0.5, 0.5, 0.1741], ["N", 0.6667, 0.8333, 0.1741], ["N", 0.5, 0.0, 0.1741], ["N", 0.6667, 0.3333, 0.1741], ["N", 0.8333, 0.6667, 0.1741], ["N", 0.8333, 0.1667, 0.1741], ["Ga", 0.0, 0.5, 0.2146], ["Ga", 0.1667, 0.8333, 0.2146], ["Ga", 0.0, 0.0, 0.2146], ["Ga", 0.1667, 0.3333, 0.2146], ["Ga", 0.3333, 0.6667, 0.2146], ["Ga", 0.3333, 0.1667, 0.2146], ["Ga", 0.5, 0.5, 0.2146], ["Ga", 0.6667, 0.8333, 0.2146], ["Ga", 0.5, 0.0, 0.2146], ["Ga", 0.6667, 0.3333, 0.2146], ["Ga", 0.8333, 0.6667, 0.2146], ["Ga", 0.8333, 0.1667, 0.2146], ["N", 0.1667, 0.6667, 0.2278], ["N", 0.3333, 1.0, 0.2278], ["N", 0.1667, 0.1667, 0.2278], ["N", 0.3333, 0.5, 0.2278], ["N", 0.5, 0.8333, 0.2278], ["N", 0.5, 0.3333, 0.2278], ["N", 0.6667, 0.6667, 0.2278], ["N", 0.8333, 1.0, 0.2278], ["N", 0.6667, 0.1667, 0.2278], ["N", 0.8333, 0.5, 0.2278], ["N", 0.0, 0.8333, 0.2278], ["N", 1.0, 0.3333, 0.2278], ["H", 0.3333, 1.0, 0.2488], ["H", 0.1667, 0.1667, 0.2488], ["H", 0.3333, 0.5, 0.2488], ["H", 0.5, 0.8333, 0.2488], ["H", 0.6667, 0.6667, 0.2488], ["H", 0.6667, 0.1667, 0.2488], ["H", 0.8333, 0.5, 0.2488], ["H", 0.0, 0.8333, 0.2488], ["H", 1.0, 0.3333, 0.2488], ["O", 0.9388, 0.9807, 0.8432], ["N", 0.0635, 0.8808, 0.7899], ["O", 0.504, 0.4304, 0.9052], ["O", 0.3651, 0.1839, 0.9634], ["La", 0.6243, 0.9864, 0.764], ["La", 0.7638, 0.8864, 0.8804], ["N", 0.1613, 0.4732, 0.9001], ["La", 0.3731, 0.8369, 0.7093], ["Y", 0.951, 0.9934, 0.763], ["O", 0.1233, 0.3893, 0.7277], ["O", 0.0375, 0.5506, 0.7897], ["Y", 0.3302, 0.8302, 0.6394], ["O", 0.1253, 0.8355, 0.9615], ["Y", 0.6282, 0.9876, 0.9365], ["O", 0.5205, 0.8093, 0.9094], ["O", 0.1643, 0.3862, 0.6182], ["O", 0.4085, 0.4716, 0.7624], ["O", 0.4668, 0.3468, 0.716], ["Y", 0.5162, 0.0978, 0.8215], ["O", 0.5697, 0.2834, 0.6631], ["Y", 0.5998, 0.2548, 0.7083], ["N", 0.0306, 0.5054, 0.9567], ["O", 0.75, 0.5552, 0.7938], ["Y", 0.6935, 0.1797, 0.6455], ["O", 0.7572, 0.9116, 0.7924], ["O", 0.5117, 0.0944, 0.9027], ["O", 0.3904, 0.6892, 0.6174], ["N", 0.3055, 0.9943, 0.8462], ["O", 0.7468, 0.378, 0.6175], ["Y", 0.7251, 0.225, 0.8806], ["O", 0.9358, 0.6197, 0.6617], ["La", 0.2897, 0.647, 0.935], ["O", 0.3466, 0.5335, 0.8142], ["O", 0.9277, 0.9023, 0.6671], ["La", 0.7521, 0.9042, 0.6955], ["N", 0.9685, 0.3593, 0.6656], ["O", 0.9539, 0.6445, 0.8417], ["O", 0.4973, 0.4689, 0.6202], ["N", 0.2756, 0.6887, 0.8504], ["N", 0.8541, 0.7903, 0.7298], ["Y", 0.6361, 0.668, 0.9411], ["Y", 0.07, 0.6064, 0.8783], ["Y", 0.8524, 0.4354, 0.8174], ["O", 0.496, 0.0343, 0.6195], ["N", 0.7915, 0.7198, 0.9061], ["Y", 0.0198, 0.833, 0.6365], ["N", 0.6511, 0.6859, 0.8461], ["Y", 0.4044, 0.8903, 0.8777], ["N", 0.7231, 0.5388, 0.9671], ["O", 0.1551, 0.0721, 0.7335], ["O", 0.573, 0.6077, 0.6743], ["O", 0.2109, 0.7815, 0.9074], ["La", 0.0005, 0.4875, 0.6279], ["O", 0.2722, 0.6678, 0.6725], ["O", 0.2695, 0.3013, 0.6656], ["Y", 0.8618, 0.1187, 0.8207], ["O", 0.8288, 0.4068, 0.7182], ["Y", 0.0304, 0.5584, 0.6944], ["Y", 0.8452, 0.7637, 0.82], ["N", 0.6794, 0.0834, 0.6863], ["Y", 0.0545, 0.8974, 0.7035], ["La", 0.3898, 0.2097, 0.8773], ["O", 0.819, 0.6862, 0.6162], ["La", 0.5711, 0.5869, 0.7285], ["Y", 0.2947, 0.9962, 0.9371], ["La", 0.4885, 0.4351, 0.8057], ["Y", 0.0037, 0.3264, 0.9307], ["O", 0.2855, 0.2932, 0.8457], ["O", 0.2461, 0.1379, 0.913], ["Y", 0.0385, 0.2037, 0.6487], ["O", 0.1354, 0.2889, 0.9597], ["N", 0.133, 0.755, 0.7222], ["La", 0.9288, 0.635, 0.9383], ["O", 0.8132, 0.1441, 0.9113], ["O", 0.0152, 0.1437, 0.6924], ["Y", 0.1909, 0.7836, 0.8187], ["O", 0.6385, 0.321, 0.8486], ["O", 0.8249, 0.0583, 0.7376], ["N", 0.1439, 0.7476, 0.6155], ["N", 0.4195, 0.5593, 0.9626], ["Y", 0.9009, 0.2419, 0.7099], ["O", 0.3905, 0.192, 0.7975], ["Y", 0.3448, 0.1679, 0.6477], ["Y", 0.1595, 0.0902, 0.8228], ["Y", 0.2286, 0.2752, 0.7126], ["La", 0.9431, 0.6568, 0.758], ["Y", 0.694, 0.5398, 0.8789], ["O", 0.4798, 0.0586, 0.7335], ["Y", 0.3743, 0.5309, 0.6484], ["O", 0.8501, 0.4625, 0.8961], ["O", 0.7309, 0.1964, 0.7978], ["O", 0.5378, 0.7868, 0.7266], ["Y", 0.3351, 0.3299, 0.9389], ["Y", 0.4921, 0.758, 0.8261], ["O", 0.8537, 0.1625, 0.6188], ["La", 0.1732, 0.4298, 0.7763], ["O", 0.246, 0.9587, 0.6667], ["N", 0.1659, 0.0679, 0.6135], ["N", 0.4123, 0.8972, 0.7933], ["N", 0.7123, 0.8777, 0.9601], ["La", 0.2979, 0.0256, 0.7636], ["N", 0.6243, 0.9988, 0.8512], ["O", 0.4449, 0.9496, 0.9608], ["Y", 0.2056, 0.4402, 0.8535], ["N", 0.0591, 0.1891, 0.7932], ["O", 0.9586, 0.3419, 0.8441], ["Y", 0.6879, 0.5235, 0.6474]]}, "structure_after_r2scan": {"lattice_angstrom": [[9.567, 5.524, 0.0], [-9.567, 5.524, 0.0], [0.0, 0.0, 48.42]], "sites_fractional": [["Ga", 0.004, 0.5067, 0.5682], ["Ga", 0.167, 0.8211, 0.5809], ["Ga", 0.0254, 0.0109, 0.5816], ["Ga", 0.1706, 0.3436, 0.5811], ["Ga", 0.3445, 0.6682, 0.5809], ["Ga", 0.3096, 0.1516, 0.5813], ["Ga", 0.4984, 0.491, 0.5825], ["Ga", 0.6691, 0.8329, 0.5739], ["Ga", 0.5001, 0.0083, 0.5812], ["Ga", 0.6756, 0.3368, 0.5817], ["Ga", 0.8337, 0.6714, 0.5795], ["Ga", 0.8365, 0.1634, 0.5809], ["N", 0.1796, 0.6651, 0.5636], ["N", 0.3292, 0.9961, 0.5669], ["N", 0.168, 0.1809, 0.5643], ["N", 0.3405, 0.5018, 0.5668], ["N", 0.5056, 0.8423, 0.5666], ["N", 0.4975, 0.3224, 0.5691], ["N", 0.6614, 0.6615, 0.5663], ["N", 0.8435, 0.9983, 0.5679], ["N", 0.6716, 0.1682, 0.5673], ["N", 0.8338, 0.5057, 0.5648], ["N", 0.0046, 0.8348, 0.5666], ["N", 0.9988, 0.3333, 0.566], ["Ga", 0.1716, 0.6702, 0.5242], ["Ga", 0.3328, 0.0001, 0.5267], ["Ga", 0.1674, 0.1687, 0.5253], ["Ga", 0.3343, 0.4999, 0.5267], ["Ga", 0.4991, 0.8348, 0.5258], ["Ga", 0.4985, 0.3308, 0.5277], ["Ga", 0.6649, 0.6639, 0.5257], ["Ga", 0.8369, 0.001, 0.5262], ["Ga", 0.6669, 0.1668, 0.5268], ["Ga", 0.8298, 0.5003, 0.5246], ["Ga", 0.0011, 0.8342, 0.5266], ["Ga", 0.0005, 0.3301, 0.5252], ["N", 0.0, 0.5, 0.5126], ["N", 0.1667, 0.8333, 0.5126], ["N", 0.0, 0.0, 0.5126], ["N", 0.1667, 0.3333, 0.5126], ["N", 0.3333, 0.6667, 0.5126], ["N", 0.3333, 0.1667, 0.5126], ["N", 0.5, 0.5, 0.5126], ["N", 0.6667, 0.8333, 0.5126], ["N", 0.5, 0.0, 0.5126], ["N", 0.6667, 0.3333, 0.5126], ["N", 0.8333, 0.6667, 0.5126], ["N", 0.8333, 0.1667, 0.5126], ["Ga", 0.0, 0.5, 0.4722], ["Ga", 0.1667, 0.8333, 0.4722], ["Ga", 0.0, 0.0, 0.4722], ["Ga", 0.1667, 0.3333, 0.4722], ["Ga", 0.3333, 0.6667, 0.4722], ["Ga", 0.3333, 0.1667, 0.4722], ["Ga", 0.5, 0.5, 0.4722], ["Ga", 0.6667, 0.8333, 0.4722], ["Ga", 0.5, 0.0, 0.4722], ["Ga", 0.6667, 0.3333, 0.4722], ["Ga", 0.8333, 0.6667, 0.4722], ["Ga", 0.8333, 0.1667, 0.4722], ["N", 0.1667, 0.6667, 0.459], ["N", 0.3333, 1.0, 0.459], ["N", 0.1667, 0.1667, 0.459], ["N", 0.3333, 0.5, 0.459], ["N", 0.5, 0.8333, 0.459], ["N", 0.5, 0.3333, 0.459], ["N", 0.6667, 0.6667, 0.459], ["N", 0.8333, 1.0, 0.459], ["N", 0.6667, 0.1667, 0.459], ["N", 0.8333, 0.5, 0.459], ["N", 0.0, 0.8333, 0.459], ["N", 1.0, 0.3333, 0.459], ["Ga", 0.1667, 0.6667, 0.4186], ["Ga", 0.3333, 1.0, 0.4186], ["Ga", 0.1667, 0.1667, 0.4186], ["Ga", 0.3333, 0.5, 0.4186], ["Ga", 0.5, 0.8333, 0.4186], ["Ga", 0.5, 0.3333, 0.4186], ["Ga", 0.6667, 0.6667, 0.4186], ["Ga", 0.8333, 1.0, 0.4186], ["Ga", 0.6667, 0.1667, 0.4186], ["Ga", 0.8333, 0.5, 0.4186], ["Ga", 0.0, 0.8333, 0.4186], ["Ga", 1.0, 0.3333, 0.4186], ["N", 0.0, 0.5, 0.4053], ["N", 0.1667, 0.8333, 0.4053], ["N", 0.0, 0.0, 0.4053], ["N", 0.1667, 0.3333, 0.4053], ["N", 0.3333, 0.6667, 0.4053], ["N", 0.3333, 0.1667, 0.4053], ["N", 0.5, 0.5, 0.4053], ["N", 0.6667, 0.8333, 0.4053], ["N", 0.5, 0.0, 0.4053], ["N", 0.6667, 0.3333, 0.4053], ["N", 0.8333, 0.6667, 0.4053], ["N", 0.8333, 0.1667, 0.4053], ["Ga", 0.0, 0.5, 0.3649], ["Ga", 0.1667, 0.8333, 0.3649], ["Ga", 0.0, 0.0, 0.3649], ["Ga", 0.1667, 0.3333, 0.3649], ["Ga", 0.3333, 0.6667, 0.3649], ["Ga", 0.3333, 0.1667, 0.3649], ["Ga", 0.5, 0.5, 0.3649], ["Ga", 0.6667, 0.8333, 0.3649], ["Ga", 0.5, 0.0, 0.3649], ["Ga", 0.6667, 0.3333, 0.3649], ["Ga", 0.8333, 0.6667, 0.3649], ["Ga", 0.8333, 0.1667, 0.3649], ["N", 0.1667, 0.6667, 0.3517], ["N", 0.3333, 1.0, 0.3517], ["N", 0.1667, 0.1667, 0.3517], ["N", 0.3333, 0.5, 0.3517], ["N", 0.5, 0.8333, 0.3517], ["N", 0.5, 0.3333, 0.3517], ["N", 0.6667, 0.6667, 0.3517], ["N", 0.8333, 1.0, 0.3517], ["N", 0.6667, 0.1667, 0.3517], ["N", 0.8333, 0.5, 0.3517], ["N", 0.0, 0.8333, 0.3517], ["N", 1.0, 0.3333, 0.3517], ["H", 0.3333, 1.0, 0.3306], ["H", 0.1667, 0.1667, 0.3306], ["H", 0.3333, 0.5, 0.3306], ["H", 0.5, 0.8333, 0.3306], ["H", 0.6667, 0.6667, 0.3306], ["H", 0.6667, 0.1667, 0.3306], ["H", 0.8333, 0.5, 0.3306], ["H", 0.0, 0.8333, 0.3306], ["H", 1.0, 0.3333, 0.3306], ["Ga", 0.0043, 0.4997, 0.9956], ["Ga", 0.1588, 0.827, 0.9986], ["Ga", 0.9956, 0.9964, 0.0056], ["Ga", 0.1602, 0.3259, 0.9986], ["Ga", 0.3446, 0.6524, 0.9995], ["Ga", 0.3379, 0.1681, 0.0008], ["Ga", 0.4915, 0.5102, 0.9979], ["Ga", 0.6696, 0.8406, 0.9976], ["Ga", 0.4863, 0.9894, 0.9991], ["Ga", 0.6723, 0.3742, 0.9955], ["Ga", 0.8141, 0.6537, 0.0004], ["Ga", 0.8266, 0.1678, 0.0057], ["N", 0.1743, 0.6658, 0.0107], ["N", 0.3252, 0.9955, 0.0134], ["N", 0.1653, 0.1621, 0.013], ["N", 0.3193, 0.4839, 0.016], ["N", 0.4995, 0.8311, 0.013], ["N", 0.4992, 0.3428, 0.0124], ["N", 0.6592, 0.6716, 0.0141], ["N", 0.8335, 0.0043, 0.0148], ["N", 0.6575, 0.171, 0.0089], ["N", 0.8442, 0.5029, 0.0143], ["N", 0.9886, 0.8251, 0.0127], ["N", 0.9976, 0.3317, 0.0127], ["Ga", 0.1682, 0.6658, 0.0518], ["Ga", 0.3318, 0.9989, 0.0533], ["Ga", 0.1681, 0.1683, 0.0538], ["Ga", 0.3323, 0.4984, 0.0545], ["Ga", 0.4998, 0.8322, 0.0529], ["Ga", 0.5011, 0.3363, 0.0527], ["Ga", 0.665, 0.6671, 0.0534], ["Ga", 0.8318, 0.9988, 0.055], ["Ga", 0.663, 0.1682, 0.0526], ["Ga", 0.8352, 0.4995, 0.0534], ["Ga", 0.9983, 0.8301, 0.0537], ["Ga", 0.0021, 0.3359, 0.0534], ["N", 0.0, 0.5, 0.0669], ["N", 0.1667, 0.8333, 0.0669], ["N", 0.0, 0.0, 0.0669], ["N", 0.1667, 0.3333, 0.0669], ["N", 0.3333, 0.6667, 0.0669], ["N", 0.3333, 0.1667, 0.0669], ["N", 0.5, 0.5, 0.0669], ["N", 0.6667, 0.8333, 0.0669], ["N", 0.5, 0.0, 0.0669], ["N", 0.6667, 0.3333, 0.0669], ["N", 0.8333, 0.6667, 0.0669], ["N", 0.8333, 0.1667, 0.0669], ["Ga", 0.0, 0.5, 0.1073], ["Ga", 0.1667, 0.8333, 0.1073], ["Ga", 0.0, 0.0, 0.1073], ["Ga", 0.1667, 0.3333, 0.1073], ["Ga", 0.3333, 0.6667, 0.1073], ["Ga", 0.3333, 0.1667, 0.1073], ["Ga", 0.5, 0.5, 0.1073], ["Ga", 0.6667, 0.8333, 0.1073], ["Ga", 0.5, 0.0, 0.1073], ["Ga", 0.6667, 0.3333, 0.1073], ["Ga", 0.8333, 0.6667, 0.1073], ["Ga", 0.8333, 0.1667, 0.1073], ["N", 0.1667, 0.6667, 0.1205], ["N", 0.3333, 1.0, 0.1205], ["N", 0.1667, 0.1667, 0.1205], ["N", 0.3333, 0.5, 0.1205], ["N", 0.5, 0.8333, 0.1205], ["N", 0.5, 0.3333, 0.1205], ["N", 0.6667, 0.6667, 0.1205], ["N", 0.8333, 1.0, 0.1205], ["N", 0.6667, 0.1667, 0.1205], ["N", 0.8333, 0.5, 0.1205], ["N", 0.0, 0.8333, 0.1205], ["N", 1.0, 0.3333, 0.1205], ["Ga", 0.1667, 0.6667, 0.1609], ["Ga", 0.3333, 1.0, 0.1609], ["Ga", 0.1667, 0.1667, 0.1609], ["Ga", 0.3333, 0.5, 0.1609], ["Ga", 0.5, 0.8333, 0.1609], ["Ga", 0.5, 0.3333, 0.1609], ["Ga", 0.6667, 0.6667, 0.1609], ["Ga", 0.8333, 1.0, 0.1609], ["Ga", 0.6667, 0.1667, 0.1609], ["Ga", 0.8333, 0.5, 0.1609], ["Ga", 0.0, 0.8333, 0.1609], ["Ga", 1.0, 0.3333, 0.1609], ["N", 0.0, 0.5, 0.1741], ["N", 0.1667, 0.8333, 0.1741], ["N", 0.0, 0.0, 0.1741], ["N", 0.1667, 0.3333, 0.1741], ["N", 0.3333, 0.6667, 0.1741], ["N", 0.3333, 0.1667, 0.1741], ["N", 0.5, 0.5, 0.1741], ["N", 0.6667, 0.8333, 0.1741], ["N", 0.5, 0.0, 0.1741], ["N", 0.6667, 0.3333, 0.1741], ["N", 0.8333, 0.6667, 0.1741], ["N", 0.8333, 0.1667, 0.1741], ["Ga", 0.0, 0.5, 0.2146], ["Ga", 0.1667, 0.8333, 0.2146], ["Ga", 0.0, 0.0, 0.2146], ["Ga", 0.1667, 0.3333, 0.2146], ["Ga", 0.3333, 0.6667, 0.2146], ["Ga", 0.3333, 0.1667, 0.2146], ["Ga", 0.5, 0.5, 0.2146], ["Ga", 0.6667, 0.8333, 0.2146], ["Ga", 0.5, 0.0, 0.2146], ["Ga", 0.6667, 0.3333, 0.2146], ["Ga", 0.8333, 0.6667, 0.2146], ["Ga", 0.8333, 0.1667, 0.2146], ["N", 0.1667, 0.6667, 0.2278], ["N", 0.3333, 1.0, 0.2278], ["N", 0.1667, 0.1667, 0.2278], ["N", 0.3333, 0.5, 0.2278], ["N", 0.5, 0.8333, 0.2278], ["N", 0.5, 0.3333, 0.2278], ["N", 0.6667, 0.6667, 0.2278], ["N", 0.8333, 1.0, 0.2278], ["N", 0.6667, 0.1667, 0.2278], ["N", 0.8333, 0.5, 0.2278], ["N", 0.0, 0.8333, 0.2278], ["N", 1.0, 0.3333, 0.2278], ["H", 0.3333, 1.0, 0.2488], ["H", 0.1667, 0.1667, 0.2488], ["H", 0.3333, 0.5, 0.2488], ["H", 0.5, 0.8333, 0.2488], ["H", 0.6667, 0.6667, 0.2488], ["H", 0.6667, 0.1667, 0.2488], ["H", 0.8333, 0.5, 0.2488], ["H", 0.0, 0.8333, 0.2488], ["H", 1.0, 0.3333, 0.2488], ["O", 0.9256, 0.9562, 0.8426], ["N", 0.0548, 0.8594, 0.7902], ["O", 0.489, 0.4109, 0.9051], ["O", 0.359, 0.1777, 0.9634], ["La", 0.6074, 0.9542, 0.7638], ["La", 0.7451, 0.8633, 0.8788], ["N", 0.1465, 0.4483, 0.9007], ["La", 0.3515, 0.8041, 0.7103], ["Y", 0.9371, 0.971, 0.7631], ["O", 0.1103, 0.3607, 0.7282], ["O", 0.0259, 0.5217, 0.7904], ["Y", 0.328, 0.8225, 0.6402], ["O", 0.1209, 0.826, 0.9616], ["Y", 0.6141, 0.9791, 0.9352], ["O", 0.5129, 0.7875, 0.911], ["O", 0.1642, 0.3813, 0.6182], ["O", 0.4048, 0.4536, 0.7633], ["O", 0.4474, 0.3094, 0.7164], ["Y", 0.505, 0.0736, 0.8215], ["O", 0.5639, 0.2711, 0.663], ["Y", 0.5856, 0.2228, 0.7078], ["N", 0.0149, 0.4921, 0.9568], ["O", 0.7383, 0.5302, 0.7947], ["Y", 0.6885, 0.1708, 0.6453], ["O", 0.7467, 0.8916, 0.7926], ["O", 0.4777, 0.0581, 0.9052], ["O", 0.3948, 0.6875, 0.6174], ["N", 0.2959, 0.9705, 0.847], ["O", 0.7422, 0.3724, 0.6176], ["Y", 0.7378, 0.2195, 0.8773], ["O", 0.9249, 0.6037, 0.662], ["La", 0.2728, 0.6295, 0.9339], ["O", 0.3314, 0.5061, 0.8153], ["O", 0.9048, 0.863, 0.6689], ["La", 0.7327, 0.8787, 0.6948], ["N", 0.9605, 0.3453, 0.6658], ["O", 0.9414, 0.6231, 0.8413], ["O", 0.4964, 0.4653, 0.6203], ["N", 0.2613, 0.6636, 0.8509], ["N", 0.8405, 0.7629, 0.7314], ["Y", 0.625, 0.6711, 0.9409], ["Y", 0.0542, 0.5851, 0.8774], ["Y", 0.8359, 0.4117, 0.8165], ["O", 0.4904, 0.0268, 0.6194], ["N", 0.7762, 0.7011, 0.9066], ["Y", 0.0168, 0.8252, 0.6374], ["N", 0.6377, 0.6633, 0.8462], ["Y", 0.3898, 0.8695, 0.8773], ["N", 0.7149, 0.5366, 0.968], ["O", 0.1363, 0.0483, 0.7335], ["O", 0.5649, 0.5932, 0.6749], ["O", 0.1913, 0.7571, 0.907], ["La", 0.9982, 0.4766, 0.6291], ["O", 0.2648, 0.6485, 0.6707], ["O", 0.2633, 0.2916, 0.6654], ["Y", 0.8451, 0.0911, 0.8201], ["O", 0.8112, 0.3757, 0.7177], ["Y", 0.0054, 0.5321, 0.6953], ["Y", 0.8328, 0.7396, 0.8205], ["N", 0.6695, 0.0677, 0.6852], ["Y", 0.034, 0.8686, 0.7043], ["La", 0.3827, 0.1876, 0.8769], ["O", 0.8162, 0.683, 0.6164], ["La", 0.563, 0.5611, 0.7289], ["Y", 0.2918, 0.9878, 0.9369], ["La", 0.4772, 0.4121, 0.8068], ["Y", 0.9909, 0.3106, 0.9322], ["O", 0.2692, 0.2671, 0.8471], ["O", 0.2375, 0.126, 0.9133], ["Y", 0.0358, 0.1954, 0.648], ["O", 0.1336, 0.2863, 0.9608], ["N", 0.1186, 0.7295, 0.7224], ["La", 0.9194, 0.6292, 0.9371], ["O", 0.799, 0.141, 0.9124], ["O", 0.0054, 0.1228, 0.6905], ["Y", 0.1824, 0.7639, 0.8187], ["O", 0.6239, 0.2986, 0.8487], ["O", 0.8123, 0.0325, 0.7367], ["N", 0.1424, 0.7423, 0.616], ["N", 0.4142, 0.5701, 0.9657], ["Y", 0.8908, 0.2168, 0.7097], ["O", 0.3789, 0.1689, 0.7984], ["Y", 0.3407, 0.1586, 0.6486], ["Y", 0.1451, 0.0672, 0.8231], ["Y", 0.2165, 0.2511, 0.712], ["La", 0.9382, 0.6417, 0.7598], ["Y", 0.68, 0.5211, 0.8796], ["O", 0.4645, 0.0277, 0.7337], ["Y", 0.3696, 0.5228, 0.6488], ["O", 0.8384, 0.4497, 0.8959], ["O", 0.718, 0.1733, 0.7986], ["O", 0.5247, 0.7591, 0.7271], ["Y", 0.3232, 0.315, 0.9374], ["Y", 0.473, 0.7308, 0.8257], ["O", 0.8521, 0.1569, 0.6183], ["La", 0.1618, 0.4054, 0.7768], ["O", 0.2372, 0.9482, 0.6662], ["N", 0.1569, 0.0626, 0.6143], ["N", 0.4044, 0.8689, 0.7955], ["N", 0.7096, 0.8804, 0.9604], ["La", 0.287, 0.0135, 0.763], ["N", 0.6154, 0.9804, 0.8523], ["O", 0.4429, 0.9487, 0.962], ["Y", 0.1921, 0.4155, 0.8546], ["N", 0.0472, 0.167, 0.7941], ["O", 0.9294, 0.3128, 0.8472], ["Y", 0.6856, 0.5171, 0.6479]]}, "definitions": "The barrier for holes is the channel's valence edge less the insulator's, and that for electrons is the insulator's conduction edge less the channel's. By our own rule, the glass's valence edge passes over one filled level for every 20 anions, which in oxides usually puts it 0.2 to 0.7 eV under the highest, and with nitrogen can put it further. Its conduction edge passes over up to as many empty levels that are spread over fewer than ten atoms.", "run_times": ["r²SCAN and HSE06 on the channel's crystal (4 atoms): 11 s on 16 vCPUs (Intel Xeon).", "melt, quench and vibrations of the glass with PET-MAD, 6 runs (99 atoms): 1,028 to 2,848 s each on 4 vCPUs (AMD EPYC, Intel Xeon).", "r²SCAN relaxation of the glass in the DFT code, 6 runs (99 atoms): 327 to 787 s each on 16 vCPUs (AMD EPYC, Intel Xeon).", "levels of the glass in the DFT code, once with HSE06 and twice with dielectric-dependent PBE0, 6 runs (99 atoms): 274 to 554 s each on 16 vCPUs (AMD EPYC, Intel Xeon).", "melt and quench of the insulator on the channel with PET-MAD, 10 runs (275 atoms): 1,090 to 7,419 s each on 16 vCPUs (AMD EPYC).", "r²SCAN relaxation of the stack in the DFT code, 10 runs (365 atoms): 474 to 1,886 s each on 16 vCPUs (AMD EPYC, Intel Xeon)."]}